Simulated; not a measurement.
{"formula": "Ca2FeNi3As4", "space_group": "P-4m2", "property": "altermagnetism and spin splitting", "method": {"name": "r²SCAN", "program": "dft", "known_error": "Its classing of a given order agreed with a second analysis for all 137 antiferromagnets in our tests, so it is as sure as the calculated order and structure."}, "notes": ["In the calculated order, spins are opposed in all of the Fe–Fe pairs at 4.11 Å and in none at 5.82 Å. The real crystal's pattern can be another.", "The remaining notes are on the crystal's structure and ground state.", "r²SCAN puts the magnetic metals Cr, Fe and Co too low in energy beside many of their compounds, so one that has been made can seem unstable, most of all where that element is among its competing phases.", "r²SCAN can give a metal moments that are too large, or that the real one lacks, and can choose the wrong order."], "structure": {"cell": {"a": 4.113, "c": 9.74}, "sites": [["Ca", "2g", 0, 0.5, 0.2554], ["Fe", "1a", 0, 0, 0], ["Ni", "1b", 0.5, 0.5, 0], ["Ni", "2g", 0, 0.5, 0.6199], ["As", "1c", 0.5, 0.5, 0.5], ["As", "1d", 0, 0, 0.5], ["As", "2g", 0, 0.5, 0.8643]], "relaxed_in": "r²SCAN", "starting_structure": "a calculated one from the Alexandria database"}, "values": {"is_altermagnet": false, "largest_spin_moment_within_a_sphere_μB": 2.88}, "ground_state": {"method": "r²SCAN", "program": "dft", "energy_above_hull_meV_per_atom": 11, "magnetic_order": "antiferromagnetic"}, "notes_on_the_results": {"notes": ["It isn't an altermagnet, since a translation takes one spin's atoms to the other's, which makes the two spins' bands the same at every k-point. None of the orders that were searched is one."]}}